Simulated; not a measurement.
{"formula": "Na4Al3Ge3O12Cl", "space_group": "P-43n", "property": "electronic permittivity and Born charges", "method": {"name": "HSE06 perturbation theory, with the ions held, on the structure from r²SCAN", "program": "dft", "known_error": "In our tests of HSE06 on 19 crystals without moments, the electronic permittivity was typically 2% from the measured one, and at worst 35% too low."}, "notes": ["The indices and the reflectance, at normal incidence, hold well below the gap and above the vibrations, and the polarisability is by Clausius and Mossotti's relation.", "Tensors have x along a and y in the plane of a and b, and a Born tensor is that of the atom at its site's listed position, with a row for each direction of the field.", "The structure's stability wasn't tested in HSE06.", "The remaining notes are on the crystal's structure and ground state.", "The gap in r²SCAN is typically 20 to 30% too narrow, by our tests."], "values": {"electronic_permittivity": 2.27, "refractive_index": 1.51, "principal_refractive_indices": [1.507, 1.507, 1.507], "birefringence": 0.0, "reflectance_below_the_gap": 0.041, "electronic_polarisability_Å3_per_formula_unit": 26.2, "electronic_permittivity_tensor": [[2.27, 0, 0], [0, 2.27, 0], [0, 0, 2.27]], "born_charges_e": [{"site": "Na", "mean": 1.05, "tensor": [[1.05, -0.02, 0.01], [0.01, 1.05, -0.02], [-0.02, 0.01, 1.05]]}, {"site": "Al", "mean": 2.62, "tensor": [[2.94, 0, 0], [0, 2.46, 0.37], [0, -0.37, 2.46]]}, {"site": "Ge", "mean": 3.05, "tensor": [[3.3, 0, 0], [0, 2.92, -0.2], [0, 0.2, 2.92]]}, {"site": "O", "mean": -1.68, "tensor": [[-1.31, 0.07, 0.05], [0.08, -1.91, -0.69], [-0.07, -0.66, -1.84]]}, {"site": "Cl", "mean": -1.01}]}, "structure": {"cell": {"a": 9.031}, "sites": [["Na", "8e", 0.1729, 0.1729, 0.1729], ["Al", "6c", 0.25, 0.5, 0], ["Ge", "6d", 0.25, 0, 0.5], ["O", "24i", 0.0746, 0.3572, 0.6434], ["Cl", "2a", 0, 0, 0]], "relaxed_in": "r²SCAN", "starting_structure": "a measured one from the Crystallography Open Database"}, "ground_state": {"method": "r²SCAN", "program": "dft", "energy_above_hull_meV_per_atom": 0, "magnetic_order": "none"}, "run_times": {"this_property": ["HSE06 single point (46 atoms, 4 k-points): 13 s on 16 vCPUs (AMD EPYC).", "HSE06 DFPT permittivity and Born charges with their ground state (46 atoms, 4 k-points, further k-points of its own for the field's response): 1.9 min on 32 vCPUs (Intel Xeon).", "Together these used 63 vCPU-minutes."]}}